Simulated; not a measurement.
{"formula": "Co3TeO6", "space_group": "R3", "property": "electronic permittivity and Born charges", "method": {"name": "HSE06 perturbation theory, with the ions held, on the structure from r²SCAN+U (U = 2.3 eV on Co), in its magnetic order", "program": "dft", "known_error": "In our tests of HSE06 on 15 magnetic insulators, beside four in which it gave no value or didn't finish, the electronic permittivity was typically 6% from the measured one, and no crystal's mean error was much over 10%, except in two compounds of Eu, whose values were 20 and 51% too high."}, "notes": ["The indices and the reflectance, at normal incidence, hold well below the gap and above the vibrations, and the polarisability is by Clausius and Mossotti's relation. A single permittivity is a mean over directions, and the single index and the reflectance follow from the mean electronic permittivity. The principal indices are listed lowest first, and the birefringence is their spread.", "Tensors have x along a and y in the plane of a and b, and a Born tensor is that of the atom at its site's listed position, with a row for each direction of the field. An element's sites are numbered in the structure's order.", "The structure's stability wasn't tested in HSE06.", "The values leave out spin–orbit coupling.", "The remaining notes are on the crystal's structure and ground state.", "In our tests on oxides, the gap in r²SCAN with a U missed measured ones by 0.5 eV on average, and was about as often too wide as too narrow.", "r²SCAN+U can choose the wrong magnetic order, or give one to a crystal that really has none."], "caution": "The crystal's structure or ground state is in some doubt; see the notes after the results.", "structure": {"cell": {"a": 5.208, "c": 13.8}, "sites": [["Co", "3a", 0, 0, 0], ["Co", "3a", 0, 0, 0.2141], ["Co", "3a", 0, 0, 0.4925], ["Te", "3a", 0, 0, 0.7029], ["O", "9b", 0.033, 0.3347, 0.7736], ["O", "9b", 0.0468, 0.6756, 0.2802]], "relaxed_in": "r²SCAN+U (U = 2.3 eV on Co)", "starting_structure": "a calculated one from the Open Quantum Materials Database"}, "values": {"electronic_permittivity": 4.29, "refractive_index": 2.07, "principal_refractive_indices": [2.036, 2.088, 2.088], "birefringence": 0.052, "reflectance_below_the_gap": 0.122, "electronic_polarisability_Å3_per_formula_unit": 13.5, "electronic_permittivity_tensor": [[4.36, 0, 0], [0, 4.36, 0], [0, 0, 4.15]], "born_charges_e": [{"site": "Co1", "mean": 2.16, "tensor": [[2.33, 0.08, 0], [-0.08, 2.33, 0], [0, 0, 1.8]]}, {"site": "Co2", "mean": 2.45, "tensor": [[2.4, -0.19, 0], [0.19, 2.4, 0], [0, 0, 2.56]]}, {"site": "Co3", "mean": 2.29, "tensor": [[2.18, 0.11, 0], [-0.11, 2.18, 0], [0, 0, 2.51]]}, {"site": "Te", "mean": 5.18, "tensor": [[5.25, 0.07, 0], [-0.07, 5.25, 0], [0, 0, 5.05]]}, {"site": "O1", "mean": -2.02, "tensor": [[-1.9, 0.11, 0.33], [0.1, -2.21, -0.35], [0.41, -0.44, -1.94]]}, {"site": "O2", "mean": -2.01, "tensor": [[-2.25, -0.01, -0.27], [0.05, -1.75, 0.33], [-0.22, 0.37, -2.03]]}]}, "ground_state": {"method": "r²SCAN+U", "program": "dft", "energy_above_hull_meV_per_atom": 7, "magnetic_order": "antiferromagnetic", "kind_of_order_is_decided_in_this_method": false}, "notes_on_the_results": {"notes": ["The remaining notes are on the crystal's structure and ground state.", "The crystal lies 7 meV per atom above another structure of this formula, a measured one (COD 2015468) in space group C2/c.", "The magnetic order is undecided, since the lowest states are too close to rank with confidence.", "The gap depends on the order: in r²SCAN+U and on the same k-points, another state, with a net moment of 3.0 μB per formula unit, has a gap that is 0.21 eV narrower."]}, "run_times": {"this_property": ["HSE06 single point (20 atoms, 25 k-points, spin-polarised): 3.0 min on 16 vCPUs (AMD EPYC).", "HSE06 DFPT permittivity and Born charges with their ground state (20 atoms, 25 k-points, further k-points of its own for the field's response, spin-polarised): 2.8 min on 32 vCPUs (AMD EPYC).", "Together these used 2.3 vCPU-hours."]}}